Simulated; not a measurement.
{"formula": "ScInS2", "space_group": "R3m", "property": "Seebeck coefficient against doping and temperature", "of": {"carriers": "holes"}, "method": {"name": "Boltzmann equation at a constant relaxation time, on HSE06's bands with spin–orbit coupling, as our own script fitted them to its levels and r²SCAN's", "program": "The DFT code and BoltzTraP2 26.3.1", "known_error": "In our tests on 16 doped crystals with gaps under 1 eV in r²SCAN, it missed 66 measured coefficients by 20 μV/K in the median, and nine in ten by under 70."}, "notes": ["BoltzTraP2 interpolated the bands from 462 k-points that symmetry leaves distinct, and misses further points near the edges by about 1 meV.", "Each mass is that of one parabolic band with as many holes and the same conductivity or Seebeck coefficient. Those are of the holes alone, and count the undoped crystal's own among them.", "The values without an axis are for grains of all orientations side by side.", "While one sign of carrier conducts, the coefficient depends on how the relaxation time changes with energy, and not on its length. The second set of values has scattering in proportion to the density of states, which in doped crystals missed measurements by more, nearly always falling short, and sometimes had the wrong sign.", "The highest power factor is sought among the dopings of 10¹⁷ to 10²¹ per cm³ that give the coefficient the carriers' own sign, and leave the Fermi level within 0.5 eV of the gap.", "Doping only moves the Fermi level in the static crystal's bands, which is crude at 10²¹ per cm³. Phonon drag and polarons are left out, and whether the crystal can be so doped or so heated isn't calculated."], "caution": "Some of these results are doubtful; see the notes after them.", "values": {"net_doping_per_cm3": [1e+18, 1e+19, 1e+20, 1e+21], "seebeck_coefficient_microvolt_per_K": {"300 K": [382, 193, 58, null], "600 K": [471, 276, 108, null], "900 K": [417, 326, 148, null]}, "seebeck_coefficient_with_scattering_by_density_of_states_microvolt_per_K": {"300 K": [334, 152, 34, null], "600 K": [422, 229, 70, null], "900 K": [450, 277, 102, null]}, "seebeck_coefficient_by_axis_microvolt_per_K": {"a": {"300 K": [388, 199, 63, null], "600 K": [480, 286, 117, null], "900 K": [306, 337, 160, null]}, "c": {"300 K": [380, 191, 55, null], "600 K": [467, 272, 103, null], "900 K": [476, 322, 142, null]}}, "conductivity_over_relaxation_time_1e18_per_ohm_m_s": {"300 K": [0.088, 0.87, 7.8, null], "600 K": [0.083, 0.82, 7.6, null], "900 K": [0.097, 0.78, 7.3, null]}, "conductivity_over_relaxation_time_by_axis_1e18_per_ohm_m_s": {"a": {"300 K": [0.037, 0.37, 3.7, null], "600 K": [0.037, 0.37, 3.7, null], "900 K": [0.051, 0.37, 3.7, null]}, "c": {"300 K": [0.19, 1.9, 16, null], "600 K": [0.18, 1.7, 15, null], "900 K": [0.19, 1.6, 15, null]}}, "undoped_seebeck_coefficient_microvolt_per_K": {"600 K": 119, "900 K": 114}, "undoped_seebeck_coefficient_with_scattering_by_density_of_states_microvolt_per_K": {"600 K": 659, "900 K": 474}, "undoped_seebeck_coefficient_by_axis_microvolt_per_K": {"a": {"600 K": -306, "900 K": -201}, "c": {"600 K": 494, "900 K": 401}}, "undoped_conductivity_over_relaxation_time_1e18_per_ohm_m_s": {"600 K": 0.0016, "900 K": 0.051}, "undoped_conductivity_over_relaxation_time_by_axis_1e18_per_ohm_m_s": {"a": {"600 K": 0.0011, "900 K": 0.037}, "c": {"600 K": 0.0026, "900 K": 0.081}}, "undoped_carriers_of_each_sign_per_cm3": {"600 K": 1.2e+16, "900 K": 4.3e+17}, "fermi_level_below_the_valence_band_top_eV": {"300 K": [-0.05, 0.02, 0.17, null], "600 K": [-0.16, -0.03, 0.16, null], "900 K": [-0.27, -0.1, 0.14, null]}, "conductivity_mass_in_electron_masses": {"300 K": [0.32, 0.32, 0.36, null], "600 K": [0.34, 0.34, 0.37, null], "900 K": [0.36, 0.36, 0.39, null]}, "seebeck_mass_in_electron_masses": {"300 K": [0.42, 0.42, 0.42, null], "600 K": [0.42, 0.42, 0.42, null], "900 K": [0.42, 0.42, 0.43, null]}, "highest_power_factor_over_relaxation_time_1e10_W_per_m_K2_s": {"300 K": 3.5, "600 K": 9.2, "900 K": 16}, "doping_at_that_power_factor_per_cm3": {"300 K": 2e+19, "600 K": 6e+19, "900 K": 1e+20}, "seebeck_coefficient_at_that_power_factor_microvolt_per_K": {"300 K": 138, "600 K": 141, "900 K": 142}, "gap_of_these_bands_eV": 0.88}, "structure": {"cell": {"a": 3.733, "c": 22.582}, "sites": [["Sc", "3a", 0, 0, 0], ["In", "3a", 0, 0, 0.1703], ["S", "3a", 0, 0, 0.396], ["S", "3a", 0, 0, 0.6016]], "relaxed_in": "r²SCAN", "starting_structure": "a calculated one from the Alexandria database"}, "ground_state": {"method": "r²SCAN", "program": "dft", "energy_above_hull_meV_per_atom": 57, "magnetic_order": "none"}, "notes_on_the_results": {"notes": ["The bands are r²SCAN's, corrected by a fit to HSE06's own levels at 62 k-points. Near the edges the fit misses a point that is left out of it by about 1 meV, on average.", "The bands have a gap of 0.88 eV, against a gap of 0.51 eV in r²SCAN with spin–orbit coupling.", "Within 0.3 eV of their top, the valence bands have maxima at the zone-boundary point k = (0, 0, 1.5) (one valley). Here k is in the reciprocal axes of the conventional cell. Valleys with a barrier of under 15 meV between them count as one.", "The undoped crystal's own electrons and holes change the coefficient by 10 μV/K or more up to 10¹⁸ per cm³ at 900 K, and the second set's often at heavier doping and lower temperature too. Those values hang on the gap, and on giving electrons and holes the same relaxation time.", "The undoped values hang on the gap, and the coefficient above all on the assumption that electrons and holes have the same relaxation time. At 600 K they hold only for a perfect crystal, since a real one's defects can outnumber so few carriers. At 300 K the gap is too wide for the sums to give them.", "A null Seebeck coefficient at one doping is where the Fermi level would lie over 0.5 eV beyond the gap, which wasn't calculated.", "The remaining notes are on the crystal's structure and ground state.", "Another structure of this formula, one built by analogy with a form of TlScS₂, in space group P6_3/mmc, lies 15 meV per atom below the crystal.", "At its size, the gap in r²SCAN is typically 20 to 40% too narrow, by our tests, and can be under half the real one."]}, "run_times": {"this_property": ["r²SCAN+SOC single point with band energies, 6 runs (4 atoms, 242 k-points): from 11 s (bands at 10 k-points) to 20 s (bands at 63 k-points) on 4 vCPUs (AMD EPYC), summing to 96 s.", "r²SCAN+SOC single point with band energies, 2 runs (4 atoms, 242 k-points): 13 s (bands at 133 k-points) and 14 s (bands at 165 k-points) on 16 vCPUs (AMD EPYC).", "Gaussian-process model of a hybrid's correction to the bands, 3 runs: 1 to 2 s each on 4 vCPUs (AMD EPYC), summing to 4 s.", "HSE06+SOC single point with band energies, 2 runs (4 atoms, 100 k-points, light settings): 68 s (bands at 20 k-points) and 81 s (bands at 28 k-points) on 16 vCPUs (AMD EPYC).", "BoltzTraP2, band interpolation and Boltzmann transport (4 atoms, 6 bands, 462 irreducible k-points): 25 s on 4 vCPUs (AMD EPYC).", "BoltzTraP2, band interpolation and search for valleys (4 atoms, 6 bands, 462 irreducible k-points): 23 s on 4 vCPUs (AMD EPYC).", "Together these used 57 vCPU-minutes."]}}